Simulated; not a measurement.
{"formula": "Ag2Sb2S5", "space_group": "P-1", "property": "relaxed structure and formation energy", "method": {"name": "r²SCAN", "program": "dft", "known_error": "On compounds other than oxides and halides in our tests, it missed measured formation enthalpies by 0.06 eV per atom and volumes by 1.6% on average. Its competing phases and elements may have used any of our builds. Put on one zero, their energies agreed within 0.13 meV per atom in nine of ten, but about one magnetic run in fifty ended in another state."}, "notes": ["The values with spin–orbit coupling rest on a further run, with no atom moved. All the others leave it out.", "The hull is built from a list of measured and predicted phases of these elements, in the same method. Most of those were relaxed by a learned potential and then loosely by DFT, which in a few left the potential's cell as it was.", "In our tests the cohesive energies of 22 transition metals missed by 0.4 eV per atom on average, and a compound carries its elements' errors in proportion.", "A label such as S1 counts that element's sites, in the structure's order.", "The formation energy is relative to fcc Ag, rhombohedral Sb and orthorhombic S₈.", "Our list of phases has no other structure of this formula, so none was compared.", "r²SCAN puts Cu's and Ag's filled d levels too high, so such a compound's gap is typically 0.6 to 1.1 eV too narrow, and can close."], "values": {"formation_energy_eV_per_atom": -0.134, "energy_above_hull_meV_per_atom": 100, "cohesive_energy_eV_per_atom": 2.98, "band_gap_eV": 0.72, "gap_is_direct": false, "least_direct_gap_eV": 1.19, "density_g_per_cm3": 4.64, "volume_Å3_per_atom": 24.65, "magnetic_order": "none", "formation_energy_with_spin_orbit_eV_per_atom": -0.128, "band_gap_with_spin_orbit_eV": 0.67, "least_direct_gap_with_spin_orbit_eV": 1.16, "dimensions_of_bonding": 3, "is_polar": false, "nearest_neighbours_Å": {"S–S": 2.1, "Sb–S": 2.47, "Ag–S": 2.52}, "neighbours": {"Ag": "4 S at 2.52 to 2.72 Å and 1 Ag at 3.13 Å [AgS₄, with angles of 85 to 134°]", "Sb": "6 S (4 at 2.47 to 2.80 and 2 at 3.34 to 3.40 Å) [1 more S at 3.73 Å]", "S1": "4 Ag (2 at 2.63 and 2 at 2.72 Å) and 2 Sb at 2.80 Å", "S2": "3 Sb (1 at 2.47, 1 at 2.66 and 1 at 3.34 Å) and 1 Ag at 2.61 Å", "S3": "1 S at 2.10 Å, 1 Ag at 2.52 Å and 1 Sb at 2.60 Å"}, "shortest_distances_of_other_pairs_Å": {"Ag–Sb": 3.48, "Sb–Sb": 3.8}, "lowest_mixture_of_other_formulas": [{"formula": "AgSbS2", "space_group": "C2/c", "share_of_atoms": 0.889, "formation_energy_eV_per_atom": -0.264, "structure_is_from": "the Materials Project"}, {"formula": "S", "share_of_atoms": 0.111}], "energy_above_that_mixture_meV_per_atom": 100}, "structure": {"cell": {"a": 4.343, "b": 7.182, "c": 8.009, "alpha": 107.71, "beta": 100.53, "gamma": 104.02}, "sites": [["Ag", "2i", 0.48, 0.062, 0.8281], ["Sb", "2i", 0.167, 0.3876, 0.2743], ["S", "1a", 0, 0, 0], ["S", "2i", 0.4615, 0.7437, 0.5547], ["S", "2i", 0.4261, 0.4119, 0.8597]], "relaxed_in": "r²SCAN", "before_relaxation": {"source": "a calculated one from the Alexandria database", "space_group": "P-1", "cell": {"a": 4.193, "b": 7.319, "c": 8.136, "alpha": 108.87, "beta": 101.59, "gamma": 100.06}, "sites": [["Ag", "2i", 0.4585, 0.067, 0.8234], ["Sb", "2i", 0.1536, 0.3841, 0.2727], ["S", "1a", 0, 0, 0], ["S", "2i", 0.3986, 0.7312, 0.5563], ["S", "2i", 0.4232, 0.4184, 0.86]]}}, "notes_on_the_results": {"notes": ["DFT reaches this structure both by itself and after a learned potential has taken the relaxation's first steps. No distortion of lower symmetry was looked for, except any that an order of spins or orbitals brings, so the crystal may be unstable against one.", "Through its 4 S, Ag shares edges with 1 Ag and 2 Sb, and corners with 4 Ag (Ag–S–Ag 108 to 180°) and 5 Sb. Through its 6 S, Sb shares edges with 2 Ag and 4 Sb, and corners with 5 Ag and 1 Sb (Sb–S–Sb 180°).", "No moments survive from a start with parallel spins.", "The band gap is indirect, from the zone-boundary point k = (0.5, 0, −0.5) to the zone-boundary point k = (0, 0.5, 0). The least direct gap lies at the zone-boundary point k = (0, 0.5, −0.5). Here k is in the reciprocal axes of the conventional cell."]}, "run_times": {"relaxation_and_ground_state": ["The learned potential PET-MAD, first guess at the structure, which DFT may not use (9 atoms): 16 s on 4 vCPUs (AMD EPYC).", "r²SCAN single point, 3 runs (9 atoms): from 9 s (45 k-points, spin-polarised) to 12 s (72 k-points) on 4 vCPUs (AMD EPYC), summing to 32 s.", "r²SCAN single point, 2 runs (9 atoms): 6 s (200 k-points) and 7 s (240 k-points) on 16 vCPUs (AMD EPYC).", "r²SCAN relaxation, 2 runs (9 atoms): 9 s (48 k-points, 8 steps) and 11 s (45 k-points, 10 steps) on 16 vCPUs (AMD EPYC).", "r²SCAN single point with band energies, 2 runs (9 atoms, 112 k-points): 9 s (bands at 288 k-points) and 9 s (bands at 82 k-points) on 16 vCPUs (AMD EPYC).", "r²SCAN single point with band energies (9 atoms, 112 k-points, bands at 30 k-points): 16 s on 4 vCPUs (AMD EPYC).", "r²SCAN+SOC single point with band energies (9 atoms, 72 k-points, bands at 12 k-points): 11 s on 16 vCPUs (AMD EPYC).", "Together these used 21 vCPU-minutes."]}}